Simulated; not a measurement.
{"formula": "TlNiTcF6", "space_group": "Imma", "property": "effective masses", "method": {"name": "r²SCAN+U without spin–orbit coupling or phonons, as the bare bands' conductivity masses, averaged over each edge's carriers at 300 K", "program": "The DFT code and BoltzTraP2 26.3.1"}, "notes": ["A carrier's mass is the harmonic mean over directions.", "The distance to the next band is the least at one k-point, among the states within 0.1 eV of the edge.", "The masses are averaged over magnetic domains.", "Spin–orbit coupling on its heavy atoms can change the masses markedly.", "The moments are held in their order, which a real crystal may have lost at 300 K. Another order, even of nearly the same energy, can halve or double a heavy mass.", "Values are capped at 50 mₑ. A heavier mass is only rough, and the interpolation's noise can make it far too light.", "These masses can depend strongly on the U, and with the same U two codes differed by a quarter in one of our tests. Real carriers in such a crystal may hop as small polarons, which are left out.", "Coordinates of k are in the reciprocal axes of the conventional cell.", "The remaining notes are on the crystal's structure and ground state.", "r²SCAN+U can choose the wrong magnetic order, or give one to a crystal that really has none."], "caution": "Some of these results are doubtful; see the notes after them.", "values": {"electron_mass_mₑ": 7.0, "electron_masses_by_direction_mₑ": {"along a": 3.5, "along b": 10, "along c": 25}, "electron_density_of_states_mass_mₑ": 7.8, "effective_density_of_conduction_states_at_300_K_per_cm3": 5.5e+20, "conduction_bottom_at": "Γ", "distance_to_the_next_conduction_band_of_its_spin_eV": 0.05, "hole_mass_mₑ": 22, "hole_masses_by_direction_mₑ": {"along a": 9.4, "along c": 45, "along b": "over 50"}, "hole_density_of_states_mass_mₑ": 16, "effective_density_of_valence_states_at_300_K_per_cm3": 1.6e+21, "valence_top_at": "zone-boundary point k = (0.5, 0.5, 0)", "distance_to_the_next_valence_band_of_its_spin_eV": 0.77}, "structure": {"cell": {"a": 7.304, "b": 7.357, "c": 10.362}, "sites": [["Tl", "4e", 0, 0.25, 0.6733], ["Ni", "4a", 0, 0, 0], ["Tc", "4c", 0.25, 0.25, 0.25], ["F", "4e", 0, 0.25, 0.3367], ["F", "4e", 0, 0.25, 0.9339], ["F", "16j", 0.199, 0.0421, 0.1303]], "relaxed_in": "r²SCAN+U (U = 2.4 eV on Ni)", "starting_structure": "a calculated one from the Alexandria database"}, "ground_state": {"method": "r²SCAN+U", "program": "dft", "energy_above_hull_meV_per_atom": 110, "magnetic_order": "antiferromagnetic"}, "notes_on_the_results": {"notes": ["Holes, whose edge lies at the zone-boundary point k = (0.5, 0.5, 0): 9.43 mₑ along a, 45.0 along c and 93 along b, with a harmonic mean of 21.6. Their density-of-states mass, with all bands and valleys, is 15.7 mₑ. At the edge's own wavevector, the next band of its spin lies 0.87 eV lower. Among the states within 0.1 eV of the edge, that vertical distance falls to about 0.77 eV.", "HSE06 puts the conduction bottom at zone-boundary point k = (0, 0, 1), so the electrons' masses may differ from these.", "The gap of these bands, 0.94 eV, is well under HSE06's, 2.60, but HSE06 can overstate the gaps of such compounds, so either may be the nearer.", "The remaining notes are on the crystal's structure and ground state.", "In its magnetic order, a distortion shifts atoms by up to 0.02 Å, which is averaged out in the structure that is given.", "The crystal has moments on Tc, which has no U, and in our tests on such compounds the gap in r²SCAN+U was typically a third of HSE06's."], "on_the_method": {"known_error": "We have no test on magnets or on bands as narrow as its electrons' and holes', whose masses depend strongly on the functional and the U, and whose real carriers often hop as small polarons."}}, "run_times": {"this_property": ["r²SCAN+U single point with band energies, 4 runs (18 atoms, 5×5×5 k-mesh, spin-polarised): from 19 s (bands at 98 k-points) to 2.1 min (bands at 320 k-points) on 16 vCPUs, summing to 4.5 min.", "BoltzTraP2, band interpolation and Boltzmann transport (18 atoms, 6 bands, 362 irreducible k-points): 6 s on 4 vCPUs (AMD EPYC).", "Together these used 72 vCPU-minutes."]}}